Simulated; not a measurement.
{"formula": "Rb2InNp3O12", "space_group": "C2/m", "property": "relaxed structure and formation energy", "method": {"name": "r²SCAN", "program": "dft", "known_error": "On compounds of Pa to Cm in our tests, with or without rVV10, it missed over 50 measured formation enthalpies by 0.07 to 0.08 eV per atom and 147 volumes by 2.2% on average."}, "notes": ["A learned potential took the relaxation's first steps, and DFT finished it. No distortion of lower symmetry was looked for, except any that an order of spins or orbitals brings, so the crystal may be unstable against one.", "The values with spin–orbit coupling rest on a further run, with no atom moved and the spins started along c. All the others leave it out. With Pa to Cm we haven't tested the coupling's effect on the formation energy against measurement, and it can differ much between functionals and between programs.", "The hull is built from a list of measured and predicted phases of these elements, in the same method. Most of those were relaxed by a learned potential and then loosely by DFT, which in a few left the potential's cell as it was.", "In our tests the cohesive energies of Th to Cm missed by up to 1 eV per atom.", "The states at the Fermi level are averaged over about 0.1 eV.", "A label such as Np1 counts that element's sites, in the structure's order.", "The formation energy is relative to bcc Rb, tetragonal In, α-Np and O₂ molecules.", "Our list of phases has no other structure of this formula, so none was compared.", "A partly filled 5f shell has several states in r²SCAN, and a calculation can end in one that is up to 0.1 eV per atom above the lowest, with another gap and another ranking of the magnetic orders. An order of the 5f electrons can distort a crystal far more here than it really does: in our tests it strained a cubic one by 3.5%.", "The moments on neptunium are the spins alone, without the orbital moment, which opposes the spin and is usually as large or larger. The real moments on neptunium, and their order, may be quite different, or they may vanish.", "Neptunium has no stable isotope, so this crystal is radioactive.", "r²SCAN can give a metal moments that are too large, or that the real one lacks, and can choose the wrong order."], "caution": "Some of these results are doubtful; see the notes after them.", "values": {"formation_energy_eV_per_atom": -2.63, "energy_above_hull_meV_per_atom": 48, "cohesive_energy_eV_per_atom": 5.47, "band_gap_eV": 0.0, "states_at_fermi_level_per_eV_per_atom": 0.59, "unenhanced_sommerfeld_coefficient_mJ_per_K2_per_mol_of_atoms": 1.39, "density_g_per_cm3": 6.06, "volume_Å3_per_atom": 18.1, "magnetic_order": "ferrimagnetic", "kind_of_order_is_decided_in_this_method": false, "net_moment_μB_per_formula_unit": 0.0, "formation_energy_with_spin_orbit_eV_per_atom": -2.684, "band_gap_with_spin_orbit_eV": 0.0, "states_at_fermi_level_with_spin_orbit_per_eV_per_atom": 0.54, "dimensions_of_bonding": 3, "is_polar": false, "nearest_neighbours_Å": {"Np–O": 1.92, "In–O": 2.13, "Rb–O": 3.21}, "neighbours": {"Rb": "16 O at 3.21 to 4.03 Å [2 more O at 4.17 Å]", "In": "6 O (2 at 2.13 and 4 at 2.15 Å) [InO₆ octahedron, angles 86 to 94°]", "Np1": "6 O (2 at 1.93 and 4 at 2.12 Å) [NpO₆ octahedron, uneven bonds]", "Np2": "6 O (2 at 1.92, 2 at 2.07 and 2 at 2.10 Å) [NpO₆ octahedron]", "O1": "1 Np at 1.93 Å, 1 In at 2.13 Å and 1 Rb at 3.21 Å", "O2": "2 Np at 2.10 Å (141° apart) and 2 Rb at 3.55 and 3.65 Å", "O3": "2 Np at 2.07 and 2.12 Å (140° apart) and 3 Rb (1 at 3.27, 1 at 3.83 and 1 at 3.91 Å)", "O4": "1 Np at 1.92 Å, 1 In at 2.15 Å and 2 Rb at 3.47 and 3.78 Å"}, "shortest_distances_of_other_pairs_Å": {"In–Np": 3.77, "Np–Np": 3.94}, "lowest_mixture_of_other_formulas": [{"formula": "Rb2Np2O7", "space_group": "Imma", "share_of_atoms": 0.611, "formation_energy_eV_per_atom": -2.879, "structure_is_by_analogy": true}, {"formula": "NpO3", "space_group": "I4/mcm", "share_of_atoms": 0.222, "formation_energy_eV_per_atom": -2.971, "structure_is_by_analogy": true}, {"formula": "In2O3", "space_group": "Ia-3", "share_of_atoms": 0.139, "formation_energy_eV_per_atom": -1.851, "structure_is_from": "the Materials Project"}, {"formula": "O2", "space_group": "C2/m", "share_of_atoms": 0.028, "formation_energy_eV_per_atom": -0.028, "structure_is_from": "the Materials Project"}], "energy_above_that_mixture_meV_per_atom": 48}, "structure": {"cell": {"a": 12.942, "b": 7.905, "c": 7.541, "beta": 122.35}, "sites": [["Rb", "4i", 0.3626, 0, 0.5925], ["In", "2a", 0, 0, 0], ["Np", "2c", 0, 0, 0.5], ["Np", "4e", 0.25, 0.25, 0], ["O", "4i", 0.0687, 0, 0.328], ["O", "4i", 0.314, 0, 0.0684], ["O", "8j", 0.1247, 0.1943, 0.6869], ["O", "8j", 0.1313, 0.1966, 0.0694]], "relaxed_in": "r²SCAN", "before_relaxation": {"source": "a calculated one from the Alexandria database", "space_group": "R-3m", "cell": {"a": 7.941, "c": 18.444}, "sites": [["Rb", "6c", 0, 0, 0.3757], ["In", "3a", 0, 0, 0], ["Np", "9d", 0.5, 0, 0.5], ["O", "18h", 0.1279, 0.8721, 0.1861], ["O", "18h", 0.1328, 0.8672, 0.9357]]}}, "notes_on_the_results": {"notes": ["The crystal's relaxation began in space group R-3m with 18 atoms in the primitive cell, and didn't keep that symmetry.", "Through its 6 O, In shares corners with 6 Np. Through its 6 O, each Np shares corners with 2 In and 4 Np (Np–O–Np 140 to 141°). That count leaves out Rb.", "The magnetic order is undecided, since the lowest states are too close to rank with confidence.", "Any gap is under 0.05 eV. Its Fermi level lies about 0.2 eV above a gap of about 0.5 eV, with 2 electrons between them for every 18 atoms, and less than 0.1 eV below a gap of about 1.1 eV, with 1 hole between them for every 18 atoms. r²SCAN puts the filled 5f levels of neptunium too high and the empty ones too low, which can close a gap, and then makes its magnetic order unreliable. Such salts are usually insulators, so the real crystal may well have a gap."]}, "run_times": {"relaxation_and_ground_state": ["The learned potential PET-OMat, first guess at the structure, which DFT may not use (18 atoms): 12 s on 4 vCPUs (AMD EPYC).", "r²SCAN single point, 3 runs (18 atoms): from 25 s (4×4×4 k-mesh, light settings) to 54 s (4×4×4 k-mesh, spin-polarised, light settings) on 4 vCPUs (Intel Xeon), summing to 2.2 min.", "r²SCAN single point, 21 runs (spin-polarised): from 24 s (36 atoms, 32 k-points, light settings) to 11 min (36 atoms, 200 k-points) on 16 vCPUs, summing to 58 min.", "r²SCAN relaxation, 3 runs (spin-polarised): from 2.5 min (18 atoms, 5×5×5 k-mesh, 9 steps) to 6.0 min (36 atoms, 64 k-points, 14 steps) on 16 vCPUs, summing to 11 min.", "r²SCAN single point with band energies, 2 runs (18 atoms, 300 k-points, spin-polarised): 2.8 min (bands at 228 k-points) and 3.0 min (bands at 36 k-points) on 16 vCPUs (Intel Xeon).", "r²SCAN single point with density of states (18 atoms, 60 k-points, 480-point k-mesh for the density of states, spin-polarised): 69 s on 16 vCPUs (Intel Xeon).", "r²SCAN+SOC single point with density of states (18 atoms, 60 k-points, 480-point k-mesh for the density of states): 8.3 min on 16 vCPUs (Intel Xeon).", "Together these used 23 vCPU-hours."]}}